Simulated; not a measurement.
{"formula": "Ba6AsN2Br3", "space_group": "C2/m", "property": "spin–orbit splittings at the band edges", "method": {"name": "r²SCAN with spin–orbit coupling", "program": "dft", "known_error": "In our tests on 11 semiconductors with no atom heavier than tellurium, r²SCAN's split-off energies were typically 5% under the measured ones (in Carrier and Wei, arXiv:cond-mat/0403409), while its gaps are usually too narrow, and its spin splittings have had only one test against measurement (Sakano et al., arXiv:1205.3005)."}, "notes": ["The bands, and so the gap, were made self-consistent with spin–orbit coupling, with no atom moved.", "The crystal has an inversion, which with time reversal keeps every level twofold, so no band's spins are split.", "Coordinates of k are in the reciprocal axes of the conventional cell.", "The remaining notes are on the crystal's structure and ground state.", "The gap in r²SCAN+rVV10 is typically 20 to 30% too narrow, by our tests."], "structure": {"cell": {"a": 7.443, "b": 12.927, "c": 8.292, "beta": 107.82}, "sites": [["Ba", "4i", 0.3068, 0, 0.8073], ["Ba", "8j", 0.2514, 0.1864, 0.1949], ["As", "2a", 0, 0, 0], ["N", "4g", 0, 0.3316, 0], ["Br", "2d", 0, 0.5, 0.5], ["Br", "4h", 0, 0.156, 0.5]], "relaxed_in": "r²SCAN+rVV10", "starting_structure": "a calculated one from the Alexandria database"}, "values": {"r²SCAN_gap_without_the_coupling_eV": 1.46, "r²SCAN_gap_with_the_coupling_eV": 1.45, "valence_top_at": "zone-boundary point k = (0.5, 0.5, −0.5)", "conduction_bottom_at": "zone-boundary point k = (0.5, 0.5, −0.5)", "valence_spin_splitting_meV": 0, "valence_spin_splitting_coefficient_α_eV_Å": 0, "conduction_spin_splitting_meV": 0, "conduction_spin_splitting_coefficient_α_eV_Å": 0}, "ground_state": {"method": "r²SCAN+rVV10", "program": "dft", "energy_above_hull_meV_per_atom": 28, "magnetic_order": "none"}, "notes_on_the_results": {"notes": ["Without the coupling, neither edge is a threefold level that lies clear of the other bands, so no split-off energy is given."]}, "run_times": {"this_property": ["r²SCAN single point, 2 runs (12 atoms): 13 s (3×3×3 k-mesh) and 30 s (100 k-points) on 4 vCPUs (Intel Xeon).", "r²SCAN single point with band energies, 2 runs (12 atoms, 3×3×3 k-mesh): 8 s (bands at 48 k-points) and 9 s (bands at 78 k-points) on 16 vCPUs (Intel Xeon).", "r²SCAN single point with band energies (12 atoms, 3×3×3 k-mesh, bands at 17 k-points): 19 s on 4 vCPUs (Intel Xeon).", "r²SCAN+SOC single point with band energies (12 atoms, 3×3×3 k-mesh, with a search for the band edges over many further k-points): 26 s on 16 vCPUs (Intel Xeon).", "Together these used 16 vCPU-minutes."]}}